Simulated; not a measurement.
{"formula": "SrCaY4S8", "space_group": "R3m", "property": "spin–orbit splittings at the band edges", "method": {"name": "r²SCAN with spin–orbit coupling", "program": "dft", "known_error": "In our tests on 11 semiconductors with no atom heavier than tellurium, r²SCAN's split-off energies were typically 5% under the measured ones (in Carrier and Wei, arXiv:cond-mat/0403409), while its gaps are usually too narrow, and its spin splittings have had only one test against measurement (Sakano et al., arXiv:1205.3005)."}, "notes": ["The bands, and so the gap, were made self-consistent with spin–orbit coupling, with no atom moved.", "Coordinates of k are in the reciprocal axes of the conventional cell.", "The remaining notes are on the crystal's structure and ground state.", "The gap in r²SCAN+rVV10 is typically 20 to 30% too narrow, by our tests."], "values": {"r²SCAN_gap_without_the_coupling_eV": 2.84, "r²SCAN_gap_with_the_coupling_eV": 2.84, "valence_top_at": "zone-boundary point k = (0, 0.5, 1)", "conduction_bottom_at": "Γ", "valence_spin_splitting_meV": 0, "valence_spin_splitting_coefficient_α_eV_Å": "under 0.05", "conduction_spin_splitting_meV": 0}, "structure": {"cell": {"a": 8.092, "c": 20.25}, "sites": [["Sr", "3a", 0, 0, 0], ["Ca", "3a", 0, 0, 0.3748], ["Y", "3a", 0, 0, 0.6222], ["Y", "9b", 0.1698, 0.8302, 0.8313], ["S", "3a", 0, 0, 0.239], ["S", "3a", 0, 0, 0.7558], ["S", "9b", 0.1575, 0.8425, 0.0923], ["S", "9b", 0.1725, 0.8275, 0.5742]], "relaxed_in": "r²SCAN+rVV10", "starting_structure": "a calculated one from the Alexandria database"}, "ground_state": {"method": "r²SCAN+rVV10", "program": "dft", "energy_above_hull_meV_per_atom": 136, "magnetic_order": "none"}, "notes_on_the_results": {"notes": ["Without the coupling, neither edge is a threefold level that lies clear of the other bands, so no split-off energy is given.", "Spins at the valence edge: the band's two branches lie within 1 meV of each other. Near the zone-boundary point k = (0, 0.5, 1) they have no splitting that is linear in k, or one with a coefficient under 0.05 eV Å. The fit gives about 0.014, which is too small to be resolved here.", "Spins at the conduction edge: the band's two branches lie within 1 meV of each other. At Γ the level is fourfold, or nearly, so no one linear coefficient describes it."]}, "run_times": {"this_property": ["r²SCAN single point, 2 runs (14 atoms): 9 s (3×3×3 k-mesh) and 18 s (5×5×5 k-mesh) on 4 vCPUs (AMD EPYC).", "r²SCAN single point with band energies, 3 runs (14 atoms, 3×3×3 k-mesh): from 9 s (bands at 11 k-points) to 21 s (bands at 35 k-points) on 4 vCPUs (AMD EPYC), summing to 46 s.", "r²SCAN+SOC single point with band energies (14 atoms, 3×3×3 k-mesh, with a search for the band edges over many further k-points): 30 s on 16 vCPUs (AMD EPYC).", "Together these used 13 vCPU-minutes."]}}